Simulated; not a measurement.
{"formula": "Sr4PtN", "space_group": "C2/c", "property": "electric field gradients and quadrupole couplings", "method": {"name": "r²SCAN", "program": "dft", "known_error": "In our tests on 74 crystals, 83 quadrupole couplings of various elements lay typically 10% from the measured ones, and within 25% four times in five, though small ones can be far off."}, "notes": ["The gradients are for atoms at rest. Vzz is the tensor's principal value of largest size. A coupling is the size of eQVzz/h, for the isotope's tabulated quadrupole moment Q (Stone, IAEA, INDC(NDS)-0833, 2021). A site's number counts its element's sites in the structure's order.", "Spin–orbit coupling is left out, which can move the gradients at and beside Pt. In our tests it moved some heavy elements' by next to nothing, and Bi's in Bi₂Se₃ by over half."], "caution": "Some of these results are doubtful; see the notes after them.", "structure": {"cell": {"a": 8.947, "b": 15.007, "c": 6.751, "beta": 126.89}, "sites": [["Sr", "8f", 0.1425, 0.1975, 0.1482], ["Sr", "8f", 0.2402, 0.0343, 0.7125], ["Pt", "4e", 0, 0.6283, 0.25], ["N", "4e", 0, 0.0728, 0.25]], "relaxed_in": "r²SCAN", "starting_structure": "a calculated one from the Alexandria database"}, "values": {"sites": {"Sr1": {"Vzz_1e21_V_per_m2": -11.2, "asymmetry": 0.45, "isotope": "87Sr", "quadrupole_coupling_size_MHz": 82.4, "highest_NQR_line_MHz": 13.5}, "Sr2": {"Vzz_1e21_V_per_m2": -6.76, "asymmetry": 0.82, "isotope": "87Sr", "quadrupole_coupling_size_MHz": 49.9, "highest_NQR_line_MHz": 7.84}, "Pt": {"Vzz_1e21_V_per_m2": null}, "N": {"Vzz_1e21_V_per_m2": -0.65, "asymmetry": 0.51, "Vzz_axis": "along c", "isotope": "14N", "quadrupole_coupling_size_MHz": 0.32, "highest_NQR_line_MHz": 0.28}}}, "ground_state": {"method": "r²SCAN", "program": "dft", "energy_above_hull_meV_per_atom": 108, "magnetic_order": "none"}, "notes_on_the_results": {"notes": ["In 10²¹ V/m², Vzz comes out as +9.83 (asymmetry 0.49) at Pt. That isn't given as a value, since it's what is left of large parts that cancel, on which our codes have disagreed.", "By Löwdin's projections, N's p orbital along the axis of Vzz holds 1.41 electrons, and the two across it 1.39 each on average. These counts move charge from anions to cations, so they compare only between sites with like neighbours, and to about 0.03 electron. In our tests an imbalance of under 0.2 electron followed the gradient poorly.", "At Sr1 and Sr2, a coarser mesh of k-points may change the gradient by up to a quarter, or by 0.04 × 10²¹ V/m² where it is small.", "Where the asymmetry is near 1, Vzz's sign and axis say little."]}, "run_times": {"this_property": ["r²SCAN single point with electric field gradients, 2 runs (12 atoms): 15 s (288 k-points) and 21 s (504 k-points) on 16 vCPUs (AMD EPYC).", "r²SCAN single point (12 atoms, 288 k-points): 25 s on 16 vCPUs (Intel Xeon).", "Together these used 16 vCPU-minutes."]}}